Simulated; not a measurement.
{"formula": "Ag5Zn2Al5", "space_group": "C2/m", "property": "optical response and colour of a metal", "method": {"name": "r²SCAN", "program": "dft", "known_error": "In our tests on 21 metals, its reflectance near 633 nm missed the measured one by 4 percentage points in the median, but by 19 to 28 in copper, TiN and AuAl₂, and in an earlier test by 38 in VN."}, "notes": ["The spectrum is that of independent particles, without local fields or spin–orbit coupling. The free electrons' damping isn't calculated, but taken as 0.1 eV. The transitions between bands are smeared by 0.1 eV, and their lifetimes, which would smooth peaks and dips, are left out.", "A reflectance is a flat surface's at normal incidence, and the colour is that of its mirror reflection in daylight. They and ε are means over polarisations. The film is free-standing and has that mean ε, and the sunlight is AM1.5G. The sphere is far smaller than the wavelength, and a value for a range is a mean over photon energy.", "r²SCAN puts the filled d bands of Ag too high, so any transitions from them begin too low, in a true metal by some tenths of an eV.", "The lowest plasmon is taken as the first energy at which ε₁ rises through zero with an ε₂ under 2, or under 5 if that zero is sharp. The strongest peak of energy loss can lie far higher. Over 8 eV ε₁ often grazes zero, so the plasmon can be many eV wide, and another zero could have counted. Its energy hasn't been tested against measurement."], "structure": {"cell": {"a": 14.482, "b": 2.853, "c": 10.406, "beta": 116.17}, "sites": [["Ag", "2a", 0, 0, 0], ["Ag", "4i", 0.0332, 0, 0.7506], ["Ag", "4i", 0.1621, 0, 0.4978], ["Zn", "4i", 0.3612, 0, 0.7506], ["Al", "2d", 0, 0.5, 0.5], ["Al", "4i", 0.3004, 0, 0.2505], ["Al", "4i", 0.3324, 0, -0.0015]], "relaxed_in": "r²SCAN", "starting_structure": "a calculated one from the Alexandria database"}, "values": {"unscreened_plasma_energy_of_free_electrons_eV": 5.95, "least_unscreened_plasma_energy_over_polarisations_eV": 5.2, "polarisation_of_plasmon_and_onset": "in the direction in which the crystal conducts best", "lowest_plasmon_eV": 12.58, "interband_onset_eV": null, "reflectance_percent": {"450 nm": 78, "550 nm": 78, "633 nm": 78, "650 nm": 78}, "permittivity_at_633_nm": {"ε1": -26, "ε2": 26}, "interband_ε2": {"0.5 eV": 149, "0.75 eV": 108, "1 eV": 69, "1.25 eV": 55, "1.5 eV": 40, "2 eV": 25, "3 eV": 9.8, "5 eV": 2.5}, "plasmonic_quality_−ε1/ε2_at_633_nm": 0.99, "colour_CIELAB": {"L*": 91, "a*": 0, "b*": 0, "C*": 0}, "sunlight_absorbed_by_an_opaque_piece_percent": 20, "daylight_through_a_10_nm_film_percent": 14, "width_of_hyperbolic_range_eV": 0.0, "absorption_of_a_small_sphere_in_water_um2_per_um3": {"400 to 700 nm": 8.0, "700 to 1350 nm": 2.0}, "mean_interband_ε2_from_800_to_2500_nm": 79}, "ground_state": {"method": "r²SCAN", "program": "dft", "energy_above_hull_meV_per_atom": 47, "magnetic_order": "none"}, "notes_on_the_results": {"notes": ["The free electrons' plasma energy is 5.95 eV (6.7 nearly perpendicular to the ab plane, 5.8 along b and 5.2 at 3° from a). The plasmon is given for light polarised in the direction in which the crystal conducts best. With the transitions between bands, the lowest plasmon lies at 12.58 eV, where that polarisation's ε₁ rises through zero and ε₂, with the free electrons' part, is 1.1.", "For light polarised in the direction in which the crystal conducts best, the ε₂ of the transitions between bands is already over 1 at 0.3 eV, the lowest energy that is looked at, so no onset is given. A clear window, in which it stays under 1 just above the plasmon, is looked for only where the plasmon lies under 5 eV.", "At 633 nm, depending on the polarisation, the reflectance runs from 74 to 81%, a contrast of 7 points.", "The absorption of a small sphere of it in water has no strong, clear peak between 0.5 and 5 eV, but rises to 189 μm² per μm³ by 5 eV. The sphere's plasmon needs ε₁ near −3.5 and a small ε₂."]}, "run_times": {"this_property": ["r²SCAN single point with independent-particle optics (12 atoms, 300 k-points, 126 bands, k·p interpolation between the k-points): 57 s on 16 vCPUs (AMD EPYC)."]}}